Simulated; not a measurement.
{"series": "Ions by the loss of NEt2 from Zn(NEt2)X, in the gas", "what_changes": "the ligand X", "about": "These values are gathered from the members' own records, and the series may have further members that aren't given here. A pair of members is compared in the methods that have both. The methods disagree on it if two put it in opposite orders, each by more than any stated margin, and it's otherwise too close to tell if one is within that margin. Signs are counted likewise. A percentage is null where the mean size is within the margin. Agreement between methods doesn't show that they're right.", "quantities": [{"quantity": "the threshold at 0 K of dissociative attachment, with the electron on what is lost, in eV", "methods_and_checks": ["A threshold is the least energy that an electron has to bring for the parts at rest, with no barrier or resonance calculated, and a negative one means that the step gives out energy. Single points in PySCF, in a triple-zeta basis with diffuse functions (quadruple zeta for CCSD(T)), on ωB97X-D3(BJ) structures, with a shared spin–orbit shift and, unless the value is vertical, zero-point energy. A member may never have been made. Each ion has the lowest form that any start reached. Other isomers weren't searched for, and may lie lower. Thresholds of attachment aren't checked against measurements."], "members": [{"member": "e⁻ + ZnH(NEt2) → ZnH + NEt2⁻ (X = H)", "ωB97M-V": 2.38, "PBE0-D3(BJ)": 2.31, "r²SCAN-D4": 2.27, "B2GP-PLYP-D3(BJ)": 2.44, "CCSD(T)": 2.61}, {"member": "e⁻ + ZnMe(NEt2) → ZnMe + NEt2⁻ (X = Me)", "ωB97M-V": 2.4, "PBE0-D3(BJ)": 2.33, "r²SCAN-D4": 2.28, "B2GP-PLYP-D3(BJ)": 2.42}, {"member": "e⁻ + ZnEt(NEt2) → ZnEt + NEt2⁻ (X = Et)", "ωB97M-V": 2.35, "PBE0-D3(BJ)": 2.27, "r²SCAN-D4": 2.22, "B2GP-PLYP-D3(BJ)": 2.37}, {"member": "e⁻ + ZnCl(NEt2) → ZnCl + NEt2⁻ (X = Cl)", "ωB97M-V": 2.3, "PBE0-D3(BJ)": 2.23, "r²SCAN-D4": 2.19, "B2GP-PLYP-D3(BJ)": 2.33}, {"member": "e⁻ + Zn(NEt2)2 → Zn(NEt2) + NEt2⁻ (X = NEt2, diethylamido)", "ωB97M-V": 2.49, "PBE0-D3(BJ)": 2.42, "r²SCAN-D4": 2.33, "B2GP-PLYP-D3(BJ)": 2.5}], "agreement": {"margin": 0.05, "all methods": {"on_each_member's_sign": {"agree": 5, "disagree": 0}, "on_each_pair's_order": {"agree": 5, "disagree": 0, "too_close_to_tell": 5}}, "PBE0-D3(BJ) against ωB97M-V": {"on_each_member's_sign": {"agree": 5, "disagree": 0}, "on_each_pair's_order": {"agree": 6, "disagree": 0, "too_close_to_tell": 4}, "mean_difference": -0.072, "mean_absolute_difference_as_percent_of_the_mean_size": 3.0, "mean_absolute_difference_in_changes_between_members_as_percent_of_their_mean_size": 4.7}, "r²SCAN-D4 against ωB97M-V": {"on_each_member's_sign": {"agree": 5, "disagree": 0}, "on_each_pair's_order": {"agree": 5, "disagree": 0, "too_close_to_tell": 5}, "mean_difference": -0.126, "mean_absolute_difference_as_percent_of_the_mean_size": 5.3, "mean_absolute_difference_in_changes_between_members_as_percent_of_their_mean_size": 27.9}, "B2GP-PLYP-D3(BJ) against ωB97M-V": {"on_each_member's_sign": {"agree": 5, "disagree": 0}, "on_each_pair's_order": {"agree": 6, "disagree": 0, "too_close_to_tell": 4}, "mean_difference": 0.028, "mean_absolute_difference_as_percent_of_the_mean_size": 1.2, "mean_absolute_difference_in_changes_between_members_as_percent_of_their_mean_size": 25.6}}}, {"quantity": "the threshold at 0 K of dissociative ionisation, in eV", "methods_and_checks": ["A threshold is the least energy that an electron has to bring for the parts at rest, with no barrier or resonance calculated, and a negative one means that the step gives out energy. Single points in PySCF, in a triple-zeta basis with diffuse functions (quadruple zeta for CCSD(T)), on ωB97X-D3(BJ) structures, with a shared spin–orbit shift and, unless the value is vertical, zero-point energy. A member may never have been made. Each ion has the lowest form that any start reached. Other isomers weren't searched for, and may lie lower. The check that follows covers only the members that are marked as within it. On 16 measured thresholds of dissociative ionisation (of halomethanes, three hydrides and three carbonyls), ωB97M-V is off by a mean of 0.25 eV (2.1%), which passes the limit of 3% that was set beforehand, as do its trends."], "members": [{"member": "e⁻ + ZnH(NEt2) → ZnH⁺ + NEt2 + 2 e⁻ (X = H)", "ωB97M-V": 10.86, "PBE0-D3(BJ)": 10.82, "r²SCAN-D4": 10.98, "B2GP-PLYP-D3(BJ)": 10.98, "CCSD(T)": 11.15}, {"member": "e⁻ + ZnMe(NEt2) → ZnMe⁺ + NEt2 + 2 e⁻ (X = Me)", "ωB97M-V": 10.31, "PBE0-D3(BJ)": 10.21, "r²SCAN-D4": 10.32, "B2GP-PLYP-D3(BJ)": 10.33}, {"member": "e⁻ + ZnEt(NEt2) → ZnEt⁺ + NEt2 + 2 e⁻ (X = Et)", "ωB97M-V": 9.99, "PBE0-D3(BJ)": 9.84, "r²SCAN-D4": 9.91, "B2GP-PLYP-D3(BJ)": 9.97}, {"member": "e⁻ + ZnCl(NEt2) → ZnCl⁺ + NEt2 + 2 e⁻ (X = Cl)", "ωB97M-V": 11.83, "PBE0-D3(BJ)": 11.79, "r²SCAN-D4": 11.92, "B2GP-PLYP-D3(BJ)": 11.92}, {"member": "e⁻ + Zn(NEt2)2 → Zn(NEt2)⁺ + NEt2 + 2 e⁻ (X = NEt2, diethylamido)", "note": "In ωB97M-V the form found of Zn(NEt2)⁺ lies 1.62 eV above Zn and NEt2⁺ (rearranged), so it's at best metastable, and a loose complex of those would be lower.", "ωB97M-V": 10.25, "PBE0-D3(BJ)": 9.95, "r²SCAN-D4": 9.91, "B2GP-PLYP-D3(BJ)": 10.26}], "agreement": {"margin": 0.05, "all methods": {"on_each_member's_sign": {"agree": 5, "disagree": 0}, "on_each_pair's_order": {"agree": 9, "disagree": 0, "too_close_to_tell": 1}}, "PBE0-D3(BJ) against ωB97M-V": {"on_each_member's_sign": {"agree": 5, "disagree": 0}, "on_each_pair's_order": {"agree": 10, "disagree": 0}, "mean_difference": -0.126, "mean_absolute_difference_as_percent_of_the_mean_size": 1.2, "mean_absolute_difference_in_changes_between_members_as_percent_of_their_mean_size": 14.7}, "r²SCAN-D4 against ωB97M-V": {"on_each_member's_sign": {"agree": 5, "disagree": 0}, "on_each_pair's_order": {"agree": 9, "disagree": 0, "too_close_to_tell": 1}, "mean_difference": -0.04, "mean_absolute_difference_as_percent_of_the_mean_size": 1.2, "mean_absolute_difference_in_changes_between_members_as_percent_of_their_mean_size": 25.4}, "B2GP-PLYP-D3(BJ) against ωB97M-V": {"on_each_member's_sign": {"agree": 5, "disagree": 0}, "on_each_pair's_order": {"agree": 10, "disagree": 0}, "mean_difference": 0.044, "mean_absolute_difference_as_percent_of_the_mean_size": 0.5, "mean_absolute_difference_in_changes_between_members_as_percent_of_their_mean_size": 8.4}}}, {"quantity": "the threshold at 0 K of dissociative attachment, with the electron on what remains, in eV", "methods_and_checks": ["A threshold is the least energy that an electron has to bring for the parts at rest, with no barrier or resonance calculated, and a negative one means that the step gives out energy. Single points in PySCF, in a triple-zeta basis with diffuse functions (quadruple zeta for CCSD(T)), on ωB97X-D3(BJ) structures, with a shared spin–orbit shift and, unless the value is vertical, zero-point energy. A member may never have been made. Each ion has the lowest form that any start reached. Other isomers weren't searched for, and may lie lower. Thresholds of attachment aren't checked against measurements."], "members": [{"member": "e⁻ + ZnH(NEt2) → ZnH⁻ + NEt2 (X = H)", "ωB97M-V": 2.22, "PBE0-D3(BJ)": 2.13, "r²SCAN-D4": 2.13, "B2GP-PLYP-D3(BJ)": 2.38, "CCSD(T)": 2.49}, {"member": "e⁻ + ZnMe(NEt2) → ZnMe⁻ + NEt2 (X = Me)", "ωB97M-V": 2.25, "PBE0-D3(BJ)": 2.16, "r²SCAN-D4": 2.15, "B2GP-PLYP-D3(BJ)": 2.33}, {"member": "e⁻ + ZnEt(NEt2) → ZnEt⁻ + NEt2 (X = Et)", "ωB97M-V": 2.23, "PBE0-D3(BJ)": 2.15, "r²SCAN-D4": 2.14, "B2GP-PLYP-D3(BJ)": 2.31}, {"member": "e⁻ + ZnCl(NEt2) → ZnCl⁻ + NEt2 (X = Cl)", "ωB97M-V": 0.8, "PBE0-D3(BJ)": 0.76, "r²SCAN-D4": 0.74, "B2GP-PLYP-D3(BJ)": 0.9}, {"member": "e⁻ + Zn(NEt2)2 → Zn(NEt2)⁻ + NEt2 (X = NEt2, diethylamido)", "ωB97M-V": 1.81, "PBE0-D3(BJ)": 1.73, "r²SCAN-D4": 1.67, "B2GP-PLYP-D3(BJ)": 1.89}], "agreement": {"margin": 0.05, "all methods": {"on_each_member's_sign": {"agree": 5, "disagree": 0}, "on_each_pair's_order": {"agree": 7, "disagree": 0, "too_close_to_tell": 3}}, "PBE0-D3(BJ) against ωB97M-V": {"on_each_member's_sign": {"agree": 5, "disagree": 0}, "on_each_pair's_order": {"agree": 7, "disagree": 0, "too_close_to_tell": 3}, "mean_difference": -0.076, "mean_absolute_difference_as_percent_of_the_mean_size": 4.1, "mean_absolute_difference_in_changes_between_members_as_percent_of_their_mean_size": 3.3}, "r²SCAN-D4 against ωB97M-V": {"on_each_member's_sign": {"agree": 5, "disagree": 0}, "on_each_pair's_order": {"agree": 7, "disagree": 0, "too_close_to_tell": 3}, "mean_difference": -0.096, "mean_absolute_difference_as_percent_of_the_mean_size": 5.2, "mean_absolute_difference_in_changes_between_members_as_percent_of_their_mean_size": 5.1}, "B2GP-PLYP-D3(BJ) against ωB97M-V": {"on_each_member's_sign": {"agree": 5, "disagree": 0}, "on_each_pair's_order": {"agree": 7, "disagree": 0, "too_close_to_tell": 3}, "mean_difference": 0.1, "mean_absolute_difference_as_percent_of_the_mean_size": 5.4, "mean_absolute_difference_in_changes_between_members_as_percent_of_their_mean_size": 5.4}}}]}